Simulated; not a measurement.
{"formula": "CaMgSi2O6", "space_group": "C2/c", "property": "the electronic and static permittivities, Born charges and optical vibrations at Γ", "method": {"name": "the dielectric response, starting from the crystal as relaxed in B3LYP", "program": "our DFT code", "run_in": "B3LYP", "as_run": ["Our DFT code calculated the response to a field and the vibrations at Γ by perturbation theory in B3LYP, for the relaxed crystal. The force constants come from a coarser k-mesh than usual, and are corrected by the change that r²SCAN shows between the two."], "by_quantity": ["birefringence: B3LYP, of the electrons alone, at long wavelengths; in size", "refractive index: B3LYP, of the electrons alone, at long wavelengths"], "in_general": "Perturbation theory gives the electronic permittivity and, except in most magnets, the Born charges. Where it can't take the ground state's functional, another stands in. Harmonic vibrations give the ions' part. Against measurements, r²SCAN's electronic permittivity was typically 5% off (HSE06's 2%), at worst 31% high or 66% low, and the top frequency 3%. Across 120 crystals, r²SCAN's static permittivity was typically 4% off below 20, and 21% above. Our DFT code gives the electrons' response and force constants. A repeat uses VASP. Our own scripts take slopes where runs give only forces or Berry phases, impose symmetry and sum rules, find the modes, and apply Gonze and Lee's formulas."}, "notes": ["Our DFT code calculated the response to a field and the vibrations at Γ by perturbation theory in B3LYP, for the relaxed crystal. The force constants come from a coarser k-mesh than usual, and are corrected by the change that r²SCAN shows between the two."], "structure": {"cell": {"a": 9.86, "b": 9.003, "c": 5.315, "beta": 106.58}, "sites": [["Ca", "4e", 0, 0.2027, 0.25], ["Mg", "4e", 0, 0.5933, 0.25], ["Si", "8f", 0.2137, 0.0924, 0.7669], ["O", "8f", 0.1163, 0.4124, 0.1422], ["O", "8f", 0.137, 0.2475, 0.6817], ["O", "8f", 0.1516, 0.0138, -0.0034]], "relaxed_in": "B3LYP", "starting_structure": "a measured one from the Crystallography Open Database"}, "values": {"electronic_permittivity": 2.74, "static_permittivity": 8.2, "refractive_index": 1.655, "birefringence": 0.034, "lowest_optical_vibration_at_Γ_in_cm⁻¹": 110, "highest_vibration_at_Γ_without_the_longitudinal_shift_in_cm⁻¹": 1055, "highest_vibration_at_Γ_with_the_longitudinal_shift_in_cm⁻¹": 1123}, "notes_on_the_results": {"notes": ["Electronic permittivity ε∞, with the ions held: 2.72 along b, and from 2.69 to 2.81 in the plane of a and c, with a mean of 2.74. Well below the gap and above the vibrations, the mean gives a refractive index of 1.655, and the birefringence is 0.034.", "Born charges in e, as means over directions: Ca +2.41, Mg +2.17, Si +3.19, O1 −1.80 (principal values −2.23, −1.62 and −1.55), O2 −1.79 (principal values −2.24, −1.75 and −1.39), O3 −1.89 (principal values −2.83, −1.46 and −1.37).", "Static permittivity, with the ions free and the cell held: 7.74 along b, and from 7.31 to 9.68 in the plane of a and c, with a mean of 8.24. Of the 5.50 that the ions add to the mean, 1.00 comes from the vibration at 132 cm⁻¹ (kinetic energy 58% Ca and 31% O), 0.80 from that at 449 cm⁻¹ (63% O and 32% Si) and 0.77 from that at 210 cm⁻¹ (44% Ca and 41% O). The polar vibrations' mean frequency, weighted by what each adds and taken over inverse squares, is 227 cm⁻¹.", "Optical vibrations at Γ, without the longitudinal shift, run from 110 to 1055 cm⁻¹, and number 57. The lowest one's kinetic energy is 81% Ca, and the highest one's 57% O and 43% Si. With the field that a long polar wave brings, the highest frequency in any direction is 1123 cm⁻¹."]}, "run_times": {"this_calculation": ["Our DFT code, B3LYP DFPT Γ-point phonons with their ground state (20 atoms, 18 k-points): 13 min on 16 vCPUs (AMD EPYC).", "Our DFT code, r²SCAN DFPT Γ-point phonons with their ground state, 2 runs (20 atoms): 61 s (18 k-points) and 1.9 min (45 k-points) on 16 vCPUs (AMD EPYC).", "Our DFT code, B3LYP single point (20 atoms, 12 k-points): 44 s on 16 vCPUs (Intel Xeon).", "Our DFT code, B3LYP DFPT permittivity and Born charges with their ground state (20 atoms, 12 k-points): 2.7 min on 16 vCPUs (Intel Xeon).", "Together these used 5.0 vCPU-hours."]}}